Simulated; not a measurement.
{"formula": "Pb2US4I", "space_group": "C2/m", "property": "effective masses", "method": {"name": "r²SCAN+rVV10 without spin–orbit coupling or phonons, as the bare bands' conductivity masses, averaged over each edge's carriers at 300 K", "program": "The DFT code and BoltzTraP2 26.3.1"}, "notes": ["A carrier's mass is the harmonic mean over directions.", "The distance to the next band is the least at one k-point, among the states within 0.1 eV of the edge.", "The masses are averaged over magnetic domains.", "The moments are held in their order, which a real crystal may have lost at 300 K. Another order, even of nearly the same energy, can halve or double a heavy mass.", "Values are capped at 50 mₑ. A heavier mass is only rough, and the interpolation's noise can make it far too light.", "In reality an actinide's 5f bands are much changed by spin–orbit coupling and by correlation, which are left out, so the figures for any edge that is made of them are only a rough guide.", "The remaining notes are on the crystal's structure and ground state.", "A partly filled 5f shell has several states in r²SCAN, and a calculation can end in one that is up to 0.1 eV per atom above the lowest, with another gap and another ranking of the magnetic orders.", "The ground state's moments on uranium are the spins alone, without the orbital moments that spin–orbit coupling brings. The real moments on uranium, and their order, may be quite different, or they may vanish.", "r²SCAN puts the filled 5f levels of uranium too high and the empty ones too low, so the real gap may be much wider than r²SCAN's.", "With spin–orbit coupling a gap in r²SCAN+rVV10 is usually too narrow, so it needn't be nearer the real one than the gap without.", "r²SCAN+rVV10 can choose the wrong magnetic order, or give one to a crystal that really has none."], "caution": "Some of these results are doubtful; see the notes after them.", "structure": {"cell": {"a": 12.892, "b": 4.093, "c": 9.505, "beta": 116.13}, "sites": [["Pb", "4i", 0.2085, 0, 0.7317], ["U", "2a", 0, 0, 0], ["S", "4i", 0.1495, 0, 0.2881], ["S", "4i", 0.3876, 0, 0.0524], ["I", "2d", 0, 0.5, 0.5]], "relaxed_in": "r²SCAN+rVV10", "starting_structure": "a calculated one from the Alexandria database"}, "values": {"electron_mass_mₑ": 10, "electron_masses_by_direction_mₑ": {"along a": 4.8, "along b": 13, "normal to the ab plane": "over 50"}, "electron_mass_within_layers_mₑ": 11, "electron_density_of_states_mass_mₑ": 9.8, "effective_density_of_conduction_states_at_300_K_per_cm3": 7.7e+20, "distance_to_the_next_conduction_band_of_its_spin_eV": 0.07, "hole_mass_mₑ": 0.84, "hole_masses_by_direction_mₑ": {"along b": 0.58, "at 9° from the normal to the bc plane": 0.65, "at 9° from c": 3.0}, "hole_mass_within_layers_mₑ": 0.67, "hole_density_of_states_mass_mₑ": 1.1, "effective_density_of_valence_states_at_300_K_per_cm3": 2.8e+19, "distance_to_the_next_valence_band_of_its_spin_eV": 0.15}, "ground_state": {"method": "r²SCAN+rVV10", "program": "dft", "energy_above_hull_meV_per_atom": 40, "magnetic_order": "antiferromagnetic"}, "notes_on_the_results": {"notes": ["Electrons: 4.84 mₑ along a, 12.8 along b and 610 normal to the ab plane, with a harmonic mean of 10.5. Within the layers the mass runs from 9.36 mₑ at 18° from the normal to the bc plane to 12.8 along b, with a harmonic mean of 10.8. Their density-of-states mass, with all bands and valleys, is 9.77 mₑ. At the edge's own wavevector, the next band of its spin lies 0.53 eV higher. Among the states within 0.1 eV of the edge, that vertical distance falls to about 0.07 eV.", "HSE06 puts a band edge in another valley, so the masses may differ from these.", "The gap of these bands, 0.83 eV, is well under HSE06's, 1.59, so their edges may be other states than the real ones, or have other shapes.", "The magnetic cell is twice as large as the crystal's primitive cell. That folds the bands, so the next band can be the same one, brought from another wavevector."], "on_the_method": {"known_error": "We have no test on magnets or on bands as narrow as its electrons', whose masses depend strongly on the functional, and whose real carriers often hop as small polarons."}}, "run_times": {"this_property": ["r²SCAN+rVV10 single point with band energies, 5 runs (16 atoms, 120 k-points, spin-polarised): from 38 s (bands at 62 k-points) to 1.8 min (bands at 320 k-points) on 16 vCPUs (AMD EPYC), summing to 6.5 min.", "BoltzTraP2, band interpolation and Boltzmann transport (16 atoms, 14 bands, 591 irreducible k-points): 8 s on 4 vCPUs (AMD EPYC).", "Together these used 1.7 vCPU-hours."]}}